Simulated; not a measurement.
{"formula": "Mg2CuN", "space_group": "Cmcm", "property": "electric field gradients and quadrupole couplings", "method": {"name": "r²SCAN", "program": "dft", "known_error": "In our tests on 74 crystals, 83 quadrupole couplings of various elements lay typically 10% from the measured ones, and within 25% four times in five, though small ones can be far off."}, "notes": ["The gradients are for atoms at rest. Vzz is the tensor's principal value of largest size. A coupling is the size of eQVzz/h, for the isotope's tabulated quadrupole moment Q (Stone, IAEA, INDC(NDS)-0833, 2021). A site's number counts its element's sites in the structure's order."], "caution": "Some of these results are doubtful; see the notes after them.", "structure": {"cell": {"a": 3.148, "b": 16.366, "c": 4.182}, "sites": [["Mg", "4c", 0, 0.1072, 0.25], ["Mg", "4c", 0, 0.2803, 0.25], ["Cu", "4c", 0, 0.4662, 0.25], ["N", "4c", 0, 0.6925, 0.25]], "relaxed_in": "r²SCAN", "starting_structure": "a guess, made by putting other elements into a known structure and scaling its cell"}, "values": {"sites": {"Mg1": {"Vzz_1e21_V_per_m2": 2.9, "asymmetry": 0.23, "isotope": "25Mg", "quadrupole_coupling_size_MHz": 14.0, "highest_NQR_line_MHz": 4.14}, "Mg2": {"Vzz_1e21_V_per_m2": -1.91, "asymmetry": 0.2, "isotope": "25Mg", "quadrupole_coupling_size_MHz": 9.21, "highest_NQR_line_MHz": 2.74}, "Cu": {"Vzz_1e21_V_per_m2": 2.8, "asymmetry": 0.85, "Vzz_axis": "along b", "isotope": "63Cu", "quadrupole_coupling_size_MHz": 14.9, "highest_NQR_line_MHz": 8.31}, "N": {"Vzz_1e21_V_per_m2": -2.61, "asymmetry": 0.41, "isotope": "14N", "quadrupole_coupling_size_MHz": 1.29, "highest_NQR_line_MHz": 1.1}}}, "ground_state": {"method": "r²SCAN", "program": "dft", "energy_above_hull_meV_per_atom": 214, "magnetic_order": "none"}, "notes_on_the_results": {"notes": ["By Löwdin's projections, Cu's d orbitals hold 9.87 electrons, and dxy + dx²−y² − (dxz + dyz)/2 − dz² is 0.00, with z along the axis of Vzz. These counts move charge from anions to cations, so they compare only between sites with like neighbours, and to about 0.03 electron. A positive imbalance makes Vzz more positive, but uneven p orbitals, which aren't counted, often outweigh it.", "At Mg1, Mg2 and N, a coarser mesh of k-points may change the gradient by up to a quarter, or by 0.04 × 10²¹ V/m² where it is small.", "Where the asymmetry is near 1, Vzz's sign and axis say little."]}, "run_times": {"this_property": ["r²SCAN single point with electric field gradients, 2 runs (8 atoms): 11 s (1,800 k-points) and 20 s (3,840 k-points) on 16 vCPUs (AMD EPYC).", "r²SCAN single point (8 atoms, 960 k-points): 37 s on 4 vCPUs (AMD EPYC).", "Together these used 11 vCPU-minutes."]}}